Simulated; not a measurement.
{"film": "amorphous In–Ga–Zn oxide (In:Ga:Zn = 1:3:2)", "defect": "an oxygen vacancy", "method": "Plane-wave PAW DFT in VASP 6.6.1, with the potentials In_d, Ga_d_GW, Zn, O and H, at 450 eV, in a periodic amorphous cell of about 72 metal atoms, made self-consistent at the one k-point (¼, ¼, ¼). Each run begins with a rough one in PBEsol, which in a charged cell gives a BRMIX warning, as it starts from neutral atoms. Every run is a single point at a structure that r²SCAN relaxed in our DFT code, in a cell that a learned potential had quenched. A defect's structure is a minimum from a search about one site. It needn't be the lowest there, nor its charge the stable one. The cell has one defect for about 100 O, and a uniform background cancels any charge. Its O are matched to the perfect film's by the least movement, which also names any vacant site, and a distance from the defect is from the nearest of that site and its H. r²SCAN and LAK are meta-GGAs, and HSE06 is a screened hybrid. A shift is a core electron's binding energy, as XPS sees it, less its element's mean in the perfect cell. An initial-state shift has no hole, and is that of the depth of r²SCAN's 1s level, for the metals too. A shift with the hole comes from the cost in total energy of taking an electron from one atom's O 1s, In 3d, Ga 2p or Zn 2p shell and out of the cell, while the valence electrons relax, without spin, and the atoms and the other core electrons are held. That cost less the 1s level's depth is set against its mean over eight O, or two atoms of that metal, drawn at random from the perfect cell, and the difference is added to the initial-state shift. A defect's cell is aligned with the perfect one on the levels of the half of the atoms that lie furthest from the defect. The atoms described are any hydroxyl's O, the nearest metal to any H on metal and, where electrons are trapped, the nearby metal or pair of metals whose spheres gain most s electrons in r²SCAN. Beside an H, those must also match the metals that hold the electrons in our DFT code. If that leaves no O or no metal, the most changed one is added, which is that within 4 Å whose 1s level the defect moves most, up or down. In, Ga and Zn count as bonded to O within 2.65, 2.35 and 2.5 Å, and to H within 2.45, 2.2 and 2.25, and H to O within 1.3.", "film's_making": "The film is modelled by 8 cubic, periodic and stoichiometric cells of 168 atoms, with no surface and no hydrogen of their own. A learned potential cooled each from a melt, at 10 K/ps from 1,900 to 700 K, at no pressure. r²SCAN relaxed the cells to zero pressure, though a cube keeps a shear stress of about 1 GPa, and aged them: it put a vacancy (neutral, and +2) or a proton at each O, or a hydride beside each metal atom, relaxed, undid that and relaxed again, and kept any form that was over 0.04 eV lower with no O–O or metal–metal bond. A wider search can still find lower ones. A sputtered or ALD film isn't made so, and its structure may differ.", "known_errors": "An initial-state shift can have the wrong sign beside a defect: in our first 450 or so defects, r²SCAN's hole added 0.4 to 1.0 eV at a hydroxyl, and took 0.3 to 1.0 eV from a metal with trapped electrons, 0.2 ± 0.1 from a hydride's metal and 0.1 ± 0.2 from an O beside a vacancy. Beside a charged defect that was alone, with no free carriers, the shifts would be roughly 0.2 eV higher for each positive charge and lower for each negative one, which can be 100% of them, and that isn't added. The few drawn atoms leave the zero of the shifts with a hole unsure by about 0.04 eV, or 8% of a shift of 0.5 eV. In five defects' cells, a cutoff of 600 eV or four k-points moved r²SCAN's shifts by at most 0.01 eV, or 2% of their mean size. Between gases, such shifts were within about 5% of those of PySCF with all electrons, though each metal had only two or three gases. No larger cell was tried, and no second code has repeated a film.", "lab_check": "Against hydroxyls' measured O 1s shifts in eight crystalline hydroxides and oxyhydroxides, r²SCAN's were 14% (0.16 eV) off on average, mostly too small, which passes our bar of 25%. LAK's and HSE06's were 12% off. In amorphous InGaZnO₄, ZnGa₂O₄ and ZnAl₂O₄, seven separations of O 1s from a metal's line, less the same in that metal's own oxide, were 92% (0.23 eV) off in r²SCAN, which misses that bar, though the sources themselves scatter by 0.1 to 0.3 eV. The shifts of metal–metal bonds in GaSe and InSe had the right sign and were 33% too small, but are too few for a test. No shift at a vacancy or a hydride was checked.", "series": "XPS shifts: oxygen vacancies in amorphous In–Ga–Zn oxide (In:Ga:Zn = 1:3:2)", "cell": {"name": "cell 5, site 123", "atoms_with_no_defect": "In12 Ga36 Zn24 O96", "side_Å": 12.89, "film's_density_g/cm³": 5.48}, "charge": "0", "metals_about_the_vacant_site_in_the_perfect_film": "InGa2", "atoms_within_4_Å_of_the_defect_or_described_below,_by_their_numbers_in_this_cell,_xyz_in_Å": "the vacant site: 0.00 0.00 0.00; Ga 15: -0.09 -1.71 -0.40; In 3: -1.09 0.08 1.41; O 113: 1.14 -1.59 -1.86; O 127: -2.00 1.82 0.50; O 126: 1.68 -2.12 0.66; Ga 17: 2.70 -0.62 0.61; O 125: -1.55 -1.85 -1.60; O 142: 2.21 0.65 1.86; O 74: -0.78 -2.74 0.98; O 118: 0.13 2.80 -1.53; Ga 18: -2.81 -0.52 -1.57; O 165: -2.16 1.07 -2.26; Zn 65: 1.99 -0.07 -2.65; O 144: -0.12 0.47 3.29; Ga 34: -1.66 2.65 -1.15; O 128: 3.22 0.26 -0.92; O 82: -3.81 -0.40 -0.07; Ga 35: 1.60 -0.08 3.53; Zn 64: 0.72 -3.04 2.33; O 147: 0.66 0.84 -3.85", "atoms": [{"line": "O 1s of atom 74", "is": "the most changed O within 4 Å", "neighbours_(and_how_many_O_each_metal_has)": "Ga at 1.80 Å (4 O), Ga at 1.86 Å (4 O), Zn at 2.05 Å (5 O)", "from_the_defect_Å": 3.01, "in_the_perfect_film": "Ga at 1.88 Å (4 O), Ga at 1.96 Å (5 O), In at 2.20 Å (5 O), Zn at 2.37 Å (5 O)", "moved_from_there_Å": 0.63, "initial-state_shift_in_r²SCAN_eV": -0.77, "of_which_the_change_from_the_perfect_film_eV": -0.92, "shift_with_the_hole_eV": {"r²SCAN": -0.82, "LAK": -0.86, "HSE06": -0.86}}, {"line": "In 3d of atom 3", "is": "a metal with a share of the trapped electrons", "neighbours": "O at 2.15, 2.16 and 2.35 Å; nearest metal Ga at 2.74 Å", "from_the_defect_Å": 1.79, "in_the_perfect_film": "O at 2.08, 2.14, 2.16, 2.19 and 2.20 Å; nearest metal Ga at 2.98 Å", "moved_from_there_Å": 0.43, "s_electrons_gained_in_r²SCAN": 0.23, "initial-state_shift_in_r²SCAN_eV": 0.27, "of_which_the_change_from_the_perfect_film_eV": -0.17, "shift_with_the_hole_eV": {"r²SCAN": -0.25, "LAK": -0.26, "HSE06": -0.3}}, {"line": "Ga 2p of atom 15", "is": "a metal with a share of the trapped electrons", "neighbours": "O at 1.86, 1.90, 1.91 and 2.10 Å; nearest metal In at 2.74 Å", "from_the_defect_Å": 1.76, "in_the_perfect_film": "O at 1.89, 1.89, 1.89, 1.96 and 2.03 Å; nearest metal Ga at 3.04 Å", "moved_from_there_Å": 0.16, "s_electrons_gained_in_r²SCAN": 0.05, "initial-state_shift_in_r²SCAN_eV": -0.1, "of_which_the_change_from_the_perfect_film_eV": -0.12, "shift_with_the_hole_eV": {"r²SCAN": -0.62, "LAK": -0.66, "HSE06": -0.65}}], "other_atoms_within_4_Å": {"columns": "the atom (and its neighbours), its distance from the defect in Å, its initial-state shift in r²SCAN, and the change in that from the perfect film, in eV", "rows": ["O 113 (Ga2Zn) 2.70 -0.37 -0.09", "O 127 (In2Ga) 2.75 -0.35 -0.41", "O 126 (Ga2Zn2) 2.78 0.16 -0.41", "Ga 17 (4 O) 2.83 0.20 -0.27", "O 125 (Ga3) 2.90 -0.39 -0.34", "O 142 (Ga3) 2.96 0.71 -0.04", "O 118 (Ga2Zn) 3.19 0.00 -0.36", "Ga 18 (4 O) 3.26 -0.03 -0.23", "O 165 (Ga3Zn, was Ga2Zn) 3.31 0.16 -0.15", "Zn 65 (4 O) 3.31 0.06 -0.10", "O 144 (InGaZn) 3.33 -0.23 -0.24", "Ga 34 (5 O, was 4 O) 3.33 -0.05 -0.06", "O 128 (InGaZn2) 3.36 0.57 -0.11", "O 82 (Ga2Zn) 3.84 -0.02 -0.47", "Ga 35 (4 O) 3.88 0.21 -0.06", "Zn 64 (5 O) 3.90 -0.10 -0.47", "O 147 (GaZn3) 3.99 0.50 -0.08"]}, "initial-state_shifts_in_r²SCAN_of_the_cell's_95_O": {"mean_change_from_the_perfect_film_of_the_12_within_4_Å_eV": -0.3, "greatest_eV": {"here": 1.05, "at_the_same_sites_in_the_perfect_film": 1.03}, "number_over_+0.8_eV": {"here": 3, "at_the_same_sites_in_the_perfect_film": 2}}, "mean_seconds_for_one_hole_on_16_vCPUs,_with_the_last_two_starting_from_r²SCAN's_orbitals": {"the start in PBEsol": 263, "r²SCAN": 618, "LAK": 884, "HSE06": 2951}, "run_times": ["r²SCAN ground state, with core levels and field gradients, in VASP, 2 runs (167 to 168 atoms): 504 to 708 s each on 16 vCPUs (AMD EPYC, Intel Xeon).", "single points with a core hole in r²SCAN, then LAK, then HSE06, in VASP, 3 runs (167 atoms): 3,639 to 6,637 s each on 16 vCPUs (AMD EPYC).", "LAK ground state, with core levels and field gradients, in VASP (167 atoms): 762 s on 16 vCPUs (Intel Xeon).", "HSE06 ground state, with core levels and field gradients, in VASP (167 atoms): 2,401 s on 16 vCPUs (Intel Xeon)."]}